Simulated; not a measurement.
{"formula": "TeI4", "space_group": "I4_1/amd", "property": "relaxed structure and ground state", "method": {"name": "r²SCANh", "program": "dft", "in_general": "The crystal is relaxed with density functional theory in a plane-wave PAW code, using r²SCANh, a hybrid of r²SCAN with a tenth of exact exchange, with spin. DFT starts from a learned potential's guess (PET-MAD or PET-OMat) where that lies near the starting structure, and from the starting structure too where the guess goes far. A few collinear magnetic orders are tried wherever a moment survives, and the relaxation keeps the starting symmetry unless such an order lowers it. All this is at 0 K, for perfectly ordered crystals, without zero-point energy, spin–orbit coupling, a Hubbard U or long-range dispersion forces. Here r²SCAN relaxes each crystal first and searches its magnetic orders. r²SCANh then relaxes it again on a coarser k-mesh, and its energy is corrected to the usual mesh by the change that r²SCAN shows between the two. That leaves an error of about 2 meV per atom in an insulator, and up to 20 in a metal. Where both functionals give a crystal no moments and a gap of over 0.15 eV, and r²SCAN shows that the coarser mesh displaces its structure, that is corrected in the same way.", "caveats": ["Spin–orbit coupling, which is left out, may narrow this gap. In our tests on 207 iodides, pooled over methods from PBE and r²SCAN to hybrids and G₀W₀, it took 0.2 eV off the gap in the median, and up to 0.5."]}, "structure": {"origin_choice": 2, "cell": {"a": 17.494, "c": 12.013}, "sites": [["Te", "16h", 0, 0.1131, 0.2301], ["I", "16h", 0, 0.1248, 0.5025], ["I", "16h", 0, 0.1267, 0.0012], ["I", "32i", 0.1177, 0.0073, 0.2402]], "relaxed_in": "r²SCANh", "starting_structure": "a calculated one from the Materials Project", "before_relaxation": {"space_group": "I4_1/amd", "origin_choice": 2, "cell": {"a": 17.337, "c": 12.095}, "sites": [["Te", "16h", 0, 0.1116, 0.23], ["I", "16h", 0, 0.124, 0.5014], ["I", "16h", 0, 0.1259, 0.0015], ["I", "32i", 0.1201, 0.0045, 0.2399]]}}, "values": {"volume_Å3_per_atom": 45.96, "density_g_per_cm3": 4.59, "formation_energy_eV_per_atom": -0.134, "band_gap_eV": 2.55, "least_direct_gap_eV": 2.57, "magnetic_order": "none"}, "notes_on_the_results": {"notes": ["Relaxed TeI₄: space group I4_1/amd, 40 atoms in the primitive cell, 45.96 Å³ per atom, 4.59 g/cm³", "Neighbours: Te has 6 I (3 at 2.76 to 2.77 and 3 at 3.25 to 3.28 Å). I1 has 3 Te (2 at 3.25 and 1 at 3.28 Å). I2 has 1 Te at 2.76 Å. I3 has 1 Te at 2.77 Å.", "The strongest bonds, judged by their lengths, form separate Te₄I₁₆ groups, and the shortest contact between those is I–I at 4.26 Å.", "Formation energy: −0.134 eV per atom, from trigonal Te (space group P3_121) and solid I₂ (space group Cmce).", "Magnetism: no moments.", "r²SCAN had relaxed the crystal to 45.65 Å³ per atom.", "Band gap (r²SCANh): 2.55 eV, indirect, from the zone-boundary point k = (0.5, 0, 0.5) to a point near k = (0, 0, 0.53). At their nearest, the two edges' k-points lie 0.18 Å⁻¹ apart. The least direct gap is 2.57 eV, at a point near k = (0.31, 0, 0.49). Spin–orbit coupling, which is left out, may narrow this gap. In our tests on 207 iodides, pooled over methods from PBE and r²SCAN to hybrids and G₀W₀, it took 0.2 eV off the gap in the median, and up to 0.5. On this structure r²SCAN's gap is 2.03 eV, and its least direct gap is 2.06 eV. Here k is in the reciprocal axes of the conventional cell."]}, "run_times": {"this_calculation": ["The learned potential PET-MAD, first guess at the structure, which DFT may not use (40 atoms): 12 s on 4 vCPUs (AMD EPYC).", "r²SCAN single point, 2 runs (40 atoms): 17 s (3×3×3 k-mesh) and 30 s (2×2×2 k-mesh, spin-polarised) on 16 vCPUs (AMD EPYC).", "r²SCAN single point (40 atoms, 3 k-points): 18 s on 4 vCPUs (AMD EPYC).", "r²SCAN relaxation, 2 runs (40 atoms): 32 s (2×2×2 k-mesh, 6 steps) and 32 s (3×3×3 k-mesh, 2 steps) on 16 vCPUs (AMD EPYC).", "r²SCANh relaxation (40 atoms, 3 k-points, 6 steps): 2.4 min on 32 vCPUs (AMD EPYC).", "r²SCAN single point with band energies, 3 runs (40 atoms, 2×2×2 k-mesh): from 46 s (bands at 30 k-points) to 1.7 min (bands at 45 k-points) on 16 vCPUs, summing to 3.5 min.", "r²SCANh single point with band energies (40 atoms, 3 k-points, bands at 3 k-points): 88 s on 32 vCPUs (AMD EPYC).", "Together these used 3.5 vCPU-hours."]}}